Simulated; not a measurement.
{"property": "binding of a point defect to a dislocation", "host": "AlSb", "host_structure": "zinc-blende", "dislocation": "90° Shockley partial", "burgers_vector": "1/6⟨112⟩, 2.52 Å long", "line": "⟨110⟩", "glide_plane": "{111}", "core": "Al core", "form": "glide set, with the double-period reconstruction", "defect": "interstitial Li", "series": ["Interstitials at the 90° Shockley partial (Al core; double period) in AlSb, by defect", "Interstitial Li at the dislocations of AlSb, by dislocation"], "definition": "The defect's energy in the perfect crystal less that at its best place found at the core, each over the same cell without it, so that a positive value means attraction. The defect is defined by the atoms added and removed, and may take any shape. The main value has the Fermi level at the middle of each method's own gap, and on each side the charge that HSE06 makes stable there, among those found. The cores' own bands keep their filling.", "cell": "A periodic cell of 576 atoms, 17.5 Å long along the line, has two straight dislocations of opposite sign, joined by a ribbon of intrinsic stacking fault. Each lies 21 Å from the nearest other, and the cell was strained to cancel its mean stress, except along the line. The two cores are chemically unlike, and can carry opposite charges, which shifts each one's electrostatic potential. One dislocation takes the defect.", "method": "Plane-wave PAW DFT in our DFT code, at 0 K, with no vibrations or spin–orbit coupling. Every run has a cutoff of 330 eV (the middle of its fade, and below the program's default for many elements), with our DFT code's larger frozen core for Sb, and Gaussian smearing of 0.01 eV. r²SCAN relaxed the structures, at its own lattice. The values in HSE06 and a dielectric-dependent r²SCAN hybrid (9.7% exact exchange, which is 1/ε∞ in r²SCAN) are single points on those. Each supercell's energy follows our DFT code's search for lower electronic states, magnetic ones included. The reference is a perfect supercell of 576 atoms with the same length along the line. Forces are under 0.02 eV/Å, at the k-point (¼, ¼, ¼). Charged cells have Kumagai and Oba's correction, with r²SCAN's static permittivity (a mean of 11.6), and the two cells are aligned by the potential at the atoms farthest from the cores. A charge counts only where our own test finds its carriers bound to the defect, and not spread through the cell or along a core. A carrier that only a hybrid's own relaxation would trap is missed.", "search": "At the core the learned potential PET-MAD made 96 relaxations, from unlike hollows and other places and from random leaps. At each charge of the main search another learned potential relaxed 76 starts. In 152 more in all, the interstitial had changed places with a near atom. DFT relaxed 18 structures: the lowest of those, and at other charges its own lowest and some with a bond opened. The perfect crystal was searched likewise, with 11 in DFT.", "known_errors": "This kind of calculation missed its small check against measurements. In Si, r²SCAN binds neutral O 44% and neutral B 90% more strongly than measured, and neutral Au 53% more weakly, though measurements average over sites. A weaker check of sites, mostly against images of nitride alloys, passed with 9 of 10: in eight cases in GaN, AlN and diamond (four from one experiment) r²SCAN puts the solute on the observed side of the core, as its size alone would, and in GaN it picks the dislocation that gathers more Al, but not the one that gathers more Mg. Binding energies in other hosts, and the charge levels, are unchecked. In 15 repeats, a cell with 1.8 times the atoms changed r²SCAN's binding by 0.025 eV (3%) on average, and by up to 0.08 eV (20%) for a charged dopant in GaAs. In 5, a longer line changed it by 0.016 eV (1%) on average. In 29 random cases, two searches from different seeds, one twice as wide and neither with exchanges of atoms, gave main values within 0.05 eV in 25. For a vacancy and an interstitial in SiC they differed by 0.6 and 0.7 eV (19 and 66%). In 6 cases the energy at some charge differed by over 0.1 eV, so the other charges and the levels are less sure. On 67 bindings in 14 semiconductors, r²SCAN in VASP differed by 0.024 eV (2%) on average, and at most by 0.18 eV (43%), for Cu in InP. That leaves out five in which VASP ended in another spin state, and those in which it gave no value. In 58 tests of r²SCAN, PBEsol and RPBE on small cells, these settings gave forces within 0.5% of those at 600 eV with the default cores.", "doubts": ["A charged defect's binding here includes the electrostatic potential of a charged line, which depends on the distance to the other core, and in a real crystal on its screening."], "charge": {"at_the_core": 1, "in_the_perfect_crystal": 1}, "binding_energy_eV": {"r²SCAN": 0.57, "HSE06": 0.58, "dielectric-dependent r²SCAN hybrid": 0.58}, "agreement": "All find attraction. They span 0.01 eV, or 2% of their mean size.", "by_charge": {"+3": {"r²SCAN at the core": "4 Al + 4 Sb at 2.76–3.24 Å, 0.0 μB, but not stable while the clean core is neutral, so the core itself may hold these carriers", "r²SCAN in the perfect crystal": "leaves holes in a band"}, "+2": {"r²SCAN at the core": "4 Al + 4 Sb at 2.76–3.25 Å, 1.0 μB, but not stable while the clean core is neutral, so the core itself may hold these carriers", "r²SCAN in the perfect crystal": "not calculated"}, "+1": {"r²SCAN at the core": "4 Al + 4 Sb at 2.76–3.30 Å, 0.0 μB", "r²SCAN in the perfect crystal": "4 Sb + 6 Al at 2.73–3.14 Å, 0.0 μB", "binding_eV": {"r²SCAN": 0.57, "HSE06": 0.58}}, "0": {"r²SCAN at the core": "changes the other dislocation's bonds, probably by passing carriers to it", "r²SCAN in the perfect crystal": "1 Al + 4 Sb at 2.50–2.85 Å, 1.0 μB, and metastable, as freeing carriers to a band gains 0.78 eV"}, "−1": {"r²SCAN at the core": "changes the other dislocation's bonds, probably by passing carriers to it", "r²SCAN in the perfect crystal": "4 Sb + 1 Al at 2.53–2.80 Å, 0.0 μB"}, "−3": {"r²SCAN at the core": "not calculated", "r²SCAN in the perfect crystal": "leaves electrons in a band"}}, "charge_levels": {"about": "Transitions between the charges that count, in eV above the perfect crystal's valence edge, so with no shallow, hydrogen-like ones. HSE06 has only the charges that r²SCAN makes stable, or nearly so, in or near its gap, at the core or in the crystal. The core's are given only within the window in which the clean core stays neutral, as judged by the clean array's bands and by opening a bond to trap two carriers.", "r²SCAN": {"crystal's_gap": 1.52, "in_the_perfect_crystal": "none found", "window": [0.31, 0.85], "at_the_core": "none found", "binding_eV_with_the_Fermi_level_at_the_window's_ends": [0.57, 0.57]}, "HSE06": {"crystal's_gap": 1.79, "in_the_perfect_crystal": {"+1/−1": 1.7}, "window": [0.37, 1.15], "at_the_core": "none found", "binding_eV_with_the_Fermi_level_at_the_window's_ends": [0.58, 0.58]}}, "by_place": {"about": "r²SCAN's binding at each unlike place that it relaxed, with the charge +1 there and in the perfect crystal.", "columns": ["x from the core's middle (Å)", "y", "the clean site's volume (% over the crystal's)", "nearest atoms", "binding (eV)"], "rows": [[1.5, 0.4, 0.2, "4 Al + 4 Sb at 2.76–3.30 Å", 0.57], [-1.5, 0.4, 0.2, "4 Al + 4 Sb at 2.77–3.31 Å", 0.56], [1.5, -1.2, 1.3, "4 Sb + 6 Al at 2.85–3.53 Å", 0.52]]}, "structures_in_r²SCAN": {"about": "Of the main states. Atoms are given in Å from the guest, with z along the line, and at the core y normal to {111}. The crystal's nearest neighbours are 2.68 Å apart. An interstitial's clean site is the six nearest atoms of the clean cell. A Löwdin charge depends on its basis, and suits only a comparison of the two places.", "clean_core": {"period_ang": 8.74, "in_8.74_ang_of_line": {"rings_of_3_4_5_or_7_atoms": {"5": 4, "7": 8}, "atoms_without_their_four_usual_neighbours": {"Al bonded to 1 Al and 3 Sb": 4}}, "shortest_and_longest_bonds_ang": {"Al–Sb": [2.62, 2.8], "Al–Al": [2.6, 2.6]}, "least_and_greatest_bond_angle_deg": [91, 136]}, "at_the_core": {"ang_from_the_core's_middle": 1.6, "side": "level with its middle", "clean_site's_Voronoi_volume_percent_over_the_crystal's": 0.2, "electron's_potential_energy_at_the_clean_site_over_the_far_atoms'_eV": 0.53, "nearest_atoms": "4 Al + 4 Sb at 2.76–3.30 Å", "host_atoms_that_moved_over_0.3_bonds": 0, "Lowdin_charge_e": 0.74, "moment_added_to_the_cell_muB": 0.0, "charge_correction_eV": 0.06, "atoms": ["Li 0.00 0.00 0.00", "Al -2.44 -0.07 -1.29", "Al 1.73 -0.03 2.18", "Sb -2.34 -1.17 1.29", "Sb -1.58 2.43 -0.55", "Sb 2.77 -1.09 -0.20", "Al 1.84 -0.30 -2.59", "Al -0.73 -0.07 3.15", "Sb -0.70 -1.12 -3.02", "Al 0.94 3.33 -0.48", "Sb 2.17 2.56 1.75", "Sb 2.08 2.39 -2.67", "Al -1.69 -3.78 1.64", "Al 2.44 -3.78 -0.38", "Sb -0.17 -4.62 -0.45", "Al -2.73 3.38 1.66", "Sb -1.53 2.44 3.81", "Al -1.32 -3.73 -2.71"]}, "in_the_perfect_crystal": {"nearest_atoms": "4 Sb + 6 Al at 2.73–3.14 Å", "host_atoms_that_moved_over_0.3_bonds": 0, "Lowdin_charge_e": 0.73, "moment_added_to_the_cell_muB": 0.0, "charge_correction_eV": 0.06, "atoms": ["Li 0.00 0.00 0.00", "Sb 0.00 -2.73 0.00", "Sb -1.29 0.91 -2.23", "Sb -1.29 0.91 2.23", "Sb 2.57 0.91 0.00", "Al 2.56 -1.81 0.00", "Al -1.28 -1.81 2.22", "Al -1.28 -1.81 -2.22", "Al 1.28 1.81 2.21", "Al 1.28 1.81 -2.22", "Al -2.56 1.81 0.00"]}}, "run_times": ["r²SCAN relaxation of the host alone in the dipole's cell, with a search for lower electronic states, in our DFT code (576 atoms): 659 s on 32 vCPUs (AMD EPYC).", "a search of a defect's sites and shapes, with the learned potential PET-MAD, 2 runs (576 atoms): 330 to 476 s each on 16 vCPUs (AMD EPYC, AMD EPYC 9755).", "r²SCAN relaxation of the defect in the dipole's cell, with a search for lower electronic states, in our DFT code, 18 runs (577 atoms): 38 to 252 s each on one H100.", "relaxations with a learned potential, and not DFT, 15 runs (577 atoms): 3 to 18 s each on one shared H100.", "HSE06 single point of the defect in the dipole's cell, with a search for lower electronic states, in our DFT code, 3 runs (577 atoms): 65 to 244 s each on one H100.", "HSE06 single point of the host alone in the dipole's cell, with a search for lower electronic states, in our DFT code (576 atoms): 63 s on one H100.", "r²SCAN relaxation of carriers that the clean core traps, in the dipole's cell, with a search for lower electronic states, in our DFT code, 2 runs (576 atoms): 35 to 84 s each on one H100.", "HSE06 single point of carriers that the clean core traps, in the dipole's cell, with a search for lower electronic states, in our DFT code (576 atoms): 69 s on one H100.", "dielectric-dependent r²SCAN hybrid single point of the defect in the dipole's cell, with a search for lower electronic states, in our DFT code (577 atoms): 96 s on one H100.", "dielectric-dependent r²SCAN hybrid single point of the host alone in the dipole's cell, with a search for lower electronic states, in our DFT code (576 atoms): 90 s on one H100.", "r²SCAN relaxation of the host alone in the perfect supercell, with a search for lower electronic states, in our DFT code (576 atoms): 31 s on one H100.", "r²SCAN relaxation of the defect in the perfect supercell, with a search for lower electronic states, in our DFT code, 11 runs (577 atoms): 35 to 68 s each on one H100.", "HSE06 single point of the defect in the perfect supercell, with a search for lower electronic states, in our DFT code, 2 runs (577 atoms): 66 to 71 s each on one H100.", "HSE06 single point of the host alone in the perfect supercell, with a search for lower electronic states, in our DFT code (576 atoms): 67 s on one H100.", "dielectric-dependent r²SCAN hybrid single point of the defect in the perfect supercell, with a search for lower electronic states, in our DFT code (577 atoms): 94 s on one H100.", "dielectric-dependent r²SCAN hybrid single point of the host alone in the perfect supercell, with a search for lower electronic states, in our DFT code (576 atoms): 93 s on one H100."]}